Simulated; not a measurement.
{"formula": "KMo3O9", "space_group": "C2/m", "property": "a calculation that gave no result", "of": "the gap in a hybrid that is tuned to an exact condition in this crystal", "method": {"name": "an optimally tuned hybrid, starting from the crystal as relaxed in r²SCAN", "program": "Our DFT code; Quantum ESPRESSO 7.5 and the patched development version 8.0dev_s227 for the tuning; Wannier90 4.0.3", "in_general": "It is a PBE-based variant of Wing et al.'s hybrid (arXiv:2012.03278). Exact exchange has a share 1/ε∞ at long range. At short range it is tuned until removing an electron from a valence Wannier function costs its level's depth. Elements beyond Ni bring spin–orbit coupling. On 16 simple solids' measured cells, ours missed measured gaps by 0.13 eV on average, 0.4 at worst, allowing for omitted zero-point motion. Quantum ESPRESSO gives the energies, Wannier90 the function, pydefect the images' term and our DFT code the bands. Our own scripts find the share and the function's level and spread, and take spin–orbit coupling and off-mesh edges from a simpler hybrid."}, "notes": ["Its times may leave out other runs that it had begun."], "structure": {"cell": {"a": 14.605, "b": 7.658, "c": 6.397, "beta": 92.57}, "sites": [["K", "4i", 0.1896, 0, 0.8379], ["Mo", "4i", 0.3765, 0, 0.3617], ["Mo", "8j", 0.0602, 0.2402, 0.2663], ["O", "4g", 0, 0.2408, 0], ["O", "4i", 0.0384, 0, 0.2955], ["O", "4i", 0.2755, 0, 0.4841], ["O", "4i", 0.3481, 0, 0.1012], ["O", "4i", 0.461, 0, 0.6951], ["O", "8j", 0.0829, 0.2632, 0.5865], ["O", "8j", 0.17, 0.2373, 0.1988]], "relaxed_in": "r²SCAN", "starting_structure": "a measured one from the Crystallography Open Database"}, "notes_on_the_results": {"notes": ["The Wannier function is too spread out for the tuning's supercell."]}, "run_times": {"this_calculation": ["Our DFT code, r²SCAN DFPT permittivity and Born charges with their ground state (26 atoms, 120 k-points, further k-points of its own for the field's response): 6.5 min on 16 vCPUs (AMD EPYC)."]}}